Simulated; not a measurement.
{"formula": "NiPtF6", "space_group": "R-3", "property": "surface energy and band edges", "of": {"face": "(0 1 -1 2)", "termination": "half a plane of F, with 2 F at 1.23 Å and NiPt at 1.78 Å beneath it as cut"}, "method": {"name": "r²SCAN+U (U = 2.4 eV on Ni) on a slab, with HSE06 for the band edges that are marked so", "program": "dft", "known_error": "Magnets with a gap are untested, and on ten faces of other crystals ionisation energies were on average 0.8 eV too low in r²SCAN and 0.4 eV off in HSE06, and up to 1.7 and 1.1 too low. No slab in those tests had a U."}, "notes": ["The slab was started in the crystal's magnetic order, and no other was tried at the face.", "The band edges are the crystal's own, and leave out the face's states in the gap.", "The moments are sizes, for each element's outermost atoms, however deep those lie. Each is within a sphere whose radius is about 0.4 of its atom's shortest bond, so a change in that bond at the face changes the value by that alone.", "The cut leaves half of one plane on each side, and a face that ends in a whole plane can have very different values.", "The cut breaks 7.6 Ni–F (2.00 Å) bonds per nm², for the two new faces together.", "With a U, the d or f electrons at a face may have several states, and no other was sought.", "The slab is bare and stoichiometric. A learned potential (PET-OMat) chose its cut and starting positions, from which r²SCAN+U relaxed it, with its middle held. A reconstruction may have been missed.", "The remaining notes are on the crystal's structure and ground state.", "In our tests on five chlorides and bromides, the gap in r²SCAN with a U was up to 1.5 eV too narrow. We have tested no fluoride, whose gap may be several eV too narrow.", "With spin–orbit coupling a gap in r²SCAN+U is usually too narrow, so it needn't be nearer the real one than the gap without.", "r²SCAN+U can choose the wrong magnetic order, or give one to a crystal that really has none."], "values": {"surface_energy_J_per_m2": 0.51, "ionisation_energy_eV": 8.99, "electron_affinity_eV": 6.21, "ionisation_energy_hse06_eV": 10.13, "electron_affinity_hse06_eV": 5.76, "gap_at_face_eV": 2.43, "filled_surface_states_above_valence_top_eV": 0.24, "empty_surface_states_below_conduction_bottom_eV": 0.12, "tensile_surface_stress_averaged_over_directions_N_per_m": 0.5, "outer_atoms_move_out_from_slab_middle_A": {"F": 0.0}, "moment_within_spheres_of_topmost_atoms_μB": {"Ni": 1.72}, "their_moment_within_spheres_in_the_crystal_μB": {"Ni": 1.74}}, "structure": {"cell": {"a": 4.925, "c": 13.67}, "sites": [["Ni", "3a", 0, 0, 0], ["Pt", "3b", 0, 0, 0.5], ["F", "18f", 0.0061, 0.35, 0.2492]], "relaxed_in": "r²SCAN+U (U = 2.4 eV on Ni)", "starting_structure": "a measured one from the Crystallography Open Database", "slab": {"atoms": 40, "thickness_A": 18.1, "surface_cell": {"a": 4.92, "b": 5.37, "gamma": 90.0}}}, "ground_state": {"method": "r²SCAN+U", "program": "dft", "energy_above_hull_meV_per_atom": 0, "magnetic_order": "ferromagnetic"}, "notes_on_the_results": {"notes": ["The values leave out spin–orbit coupling, which takes the crystal's gap from 2.78 to 2.59 eV, and can move both band edges."]}, "run_times": {"this_property": ["The learned potential PET-OMat, first guess at the structure, which DFT may not use (8 atoms): 8 s on 4 vCPUs (Intel Xeon).", "The learned potential PET-OMat, screening and relaxations of candidate slabs, 3 runs (at most 96 atoms): from 67 s (1 face) to 6.4 min (14 faces) on 16 vCPUs (Intel Xeon), summing to 8.7 min.", "r²SCAN+U relaxation in a fixed cell, 6 runs (spin-polarised, cell with vacuum): from 24 s (24 atoms, 12 k-points, 6 steps) to 88 s (80 atoms, 8 k-points, 5 steps) on 16 vCPUs (AMD EPYC), summing to 5.3 min.", "r²SCAN+U single point, 10 runs (spin-polarised): from 11 s (24 atoms, 9 k-points, cell with vacuum) to 80 s (80 atoms, 15 k-points, cell with vacuum) on 16 vCPUs (AMD EPYC), summing to 5.3 min.", "r²SCAN+U single point, 2 runs (8 atoms, spin-polarised): 17 s (140 k-points) and 18 s (135 k-points) on 4 vCPUs (AMD EPYC).", "r²SCAN+U single point with band energies, 3 runs (spin-polarised, cell with vacuum): from 76 s (40 atoms, 20 k-points, bands at 38 k-points) to 3.2 min (80 atoms, 15 k-points, bands at 29 k-points) on 16 vCPUs (AMD EPYC), summing to 5.8 min.", "r²SCAN+U single point with band energies (8 atoms, 81 k-points, bands at 1 k-point, spin-polarised): 10 s on 4 vCPUs (AMD EPYC).", "HSE06 single point with band energies (8 atoms, 81 k-points, bands at 1 k-point, spin-polarised): 19 s on 16 vCPUs (AMD EPYC).", "HSE06 single point, 3 runs (spin-polarised, cell with vacuum): from 9.3 min (24 atoms, 9 k-points) to 35 min (48 atoms, 6 k-points) on 16 vCPUs (AMD EPYC), summing to 59 min.", "Together these used 23 vCPU-hours.", "These runs were for 3 cuts of its faces together."]}}